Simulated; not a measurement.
{"formula": "Ba2DyReO6", "space_group": "Fm-3m", "property": "electric field gradients and quadrupole couplings", "method": {"name": "r²SCAN", "program": "our DFT code", "known_error": "In our tests on 74 crystals, none a known magnet or with a U, 83 quadrupole couplings lay typically 10% from the measured ones, but small ones can be far off, and in four salts with nearly degenerate d orbitals Fe's Mössbauer splittings were mostly 1.6 to 3 times too large."}, "notes": ["The gradients are for atoms at rest. Vzz is the tensor's principal value of largest size. A coupling is the size of eQVzz/h, for the isotope's tabulated quadrupole moment Q (Stone, IAEA, INDC(NDS)-0833, 2021).", "Spin–orbit coupling is left out, which can move the gradients at and beside Re. In our tests it moved some heavy elements' by next to nothing, and Bi's in Bi₂Se₃ by over half.", "The gradients are those of the magnetic state, whose order, uneven filling of the orbitals or slight distortion can give a site a gradient or an asymmetry that the structure's symmetry forbids. Where it makes a site's atoms differ, the largest is given. An NQR line leaves out the hyperfine field of that order, which would split it.", "In our tests on five metals of lanthanides with 4f in the core, each relaxed in both codes, our DFT code's and VASP's gradients at atoms other than the lanthanide and Pt differed by up to a quarter, and small ones and their asymmetries by more.", "Any hyperfine field from the 4f moments of Dy is left out.", "The remaining notes are on the crystal's structure and ground state.", "Dy is calculated as trivalent, with its 4f electrons held in the core, so their moment and levels are left out. Its PAW file is pslibrary's, regenerated with an added f projector that was set by agreement with VASP.", "Without a U, r²SCAN can turn an insulating oxide or halide with moments into a metal.", "The ground state's values with spin–orbit coupling are our DFT code's without it, plus the changes that VASP finds in r²SCAN, since our DFT code can't add it with our PAW files that hold 4f electrons in the core.", "The magnetic orders were compared without spin–orbit coupling, which is strong on Re, and can change which is lowest.", "r²SCAN can give a metal moments that are too large, or that the real one lacks, and can choose the wrong order."], "caution": "Some of these results are doubtful; see the notes after them.", "structure": {"cell": {"a": 8.381}, "sites": [["Ba", "8c", 0.25, 0.25, 0.25], ["Dy", "4a", 0, 0, 0], ["Re", "4b", 0.5, 0.5, 0.5], ["O", "24e", 0.2657, 0, 0]], "relaxed_in": "r²SCAN", "starting_structure": "a calculated one from the Open Quantum Materials Database"}, "values": {"sites": {"Ba": {"Vzz_1e21_V_per_m2": -0.15, "asymmetry": 0.0, "isotope": "137Ba", "quadrupole_coupling_size_MHz": 0.843, "highest_NQR_line_MHz": 0.422}, "Dy": {"Vzz_1e21_V_per_m2": null}, "Re": {"Vzz_1e21_V_per_m2": null}, "O": {"Vzz_1e21_V_per_m2": 2.11, "asymmetry": 0.12, "Vzz_axis": "along ⟨100⟩ (towards a neighbouring Re)", "isotope": "17O", "quadrupole_coupling_size_MHz": 1.31, "highest_NQR_line_MHz": 0.391}}}, "ground_state": {"method": "r²SCAN", "program": "our DFT code", "energy_above_hull_meV_per_atom": 0, "magnetic_order_without_4f_moments": "antiferromagnetic"}, "notes_on_the_results": {"notes": ["In 10²¹ V/m², Vzz comes out as −0.63 (asymmetry 0.00) at Dy. That isn't given as a value, since the 4f electrons are frozen as a round shell, which leaves out their own gradient.", "In 10²¹ V/m², Vzz comes out as −2.5 (asymmetry 0.00) at Re. That isn't given as a value, since this run lacks the harder PAW data that we use for that element.", "Among the atoms of O, Vzz lies along 3 different directions.", "By Löwdin's projections, O's p orbital along the axis of Vzz holds 1.61 electrons, and the two across it 1.68 each on average. These counts move charge from anions to cations, so they compare only between sites with like neighbours, and to about 0.03 electron. In our tests an imbalance of under 0.2 electron followed the gradient poorly.", "At Ba, a coarser mesh of k-points may change the gradient by up to a quarter, or by 0.04 × 10²¹ V/m² where it is small.", "The remaining notes are on the crystal's structure and ground state.", "The Re ions lie on a symmetry axis and, by a rough count from the net moment, may have their d level partly filled. Uniform strains that split it led to no clearly lower state, but no run started from a Jahn–Teller distortion that alternates from ion to ion. So r²SCAN could have missed a gap that needs such a distortion, or an order of the orbitals or charges.", "Spin–orbit coupling takes the ground state's density of states at the Fermi level from 0.41 to 0.29 per eV per atom."]}, "run_times": {"this_property": ["Our DFT code, r²SCAN single point with electric field gradients, 2 runs (20 atoms, spin-polarised): 29 s (338 k-points) and 42 s (864 k-points) on 16 vCPUs (AMD EPYC).", "Our DFT code, r²SCAN single point (20 atoms, 338 k-points, spin-polarised): 31 s on 16 vCPUs (AMD EPYC).", "Together these used 27 vCPU-minutes."]}}